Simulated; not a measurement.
{"formula": "CuTi2S4", "space_group": "Fd-3m", "property": "shifts of the vibrations at Γ with pressure", "method": {"name": "harmonic modes at Γ, from force constants by displacements in r²SCAN, in cells with 2% less and more volume, with the shape and atoms relaxed, in the same magnetic order", "program": "The DFT code, with our own scripts for the modes and their slopes", "known_error": "In our only test on a metal, Sb, the slope was nearly twice the measured one, while in 14 insulators without moments, half of 62 measured slopes, all under 10 cm⁻¹ per GPa, were met within 0.4."}, "notes": ["A Grüneisen parameter is −d ln ν/d ln V, and a slope is that times the frequency over the bulk modulus, both at zero pressure and 0 K.", "In our tests, two codes' Grüneisen parameters differed by up to 0.15 for lines above 170 cm⁻¹, and mostly by up to 0.4 for those from 90 to 150, and none under 90 was compared. For a line near 90 cm⁻¹ that pressure softens fast, they were −5.9 and −4.4.", "In our tests on 20 non-magnetic metals in r²SCAN, 1.5 times the k-points along each axis changed the highest line's Grüneisen parameter by 3% or less in 18, and by 10 and 14% in the other two.", "The k-points can move a metal's low modes far: in our tests a denser mesh raised one by half in one metal, and made a large imaginary one real in another.", "The remaining notes are on the crystal's structure and ground state.", "Without a U, r²SCAN can turn an insulating sulfide or selenide with moments into a metal, as r²SCAN did GaV₄S₈ in our tests, though most such metals had no gap in HSE06 either."], "caution": "Some of these results are doubtful; see the notes after them.", "structure": {"origin_choice": 2, "cell": {"a": 9.982}, "sites": [["Cu", "8a", 0.125, 0.125, 0.125], ["Ti", "16d", 0.5, 0.5, 0.5], ["S", "32e", 0.2547, 0.2547, 0.2547]], "relaxed_in": "r²SCAN", "starting_structure": "a measured one from the Crystallography Open Database"}, "values": {"highest_mode_slope_cm-1_per_GPa": 7.1, "highest_mode_gruneisen_parameter": 1.77, "least_gruneisen_parameter_of_modes_from_50_cm-1": 0.2, "modes": [{"frequency_cm-1": 117, "symmetry": "T1u", "allowed_in": "infrared", "gruneisen_parameter": 1.1, "slope_cm-1_per_GPa": 1.2, "kinetic_energy_and_motion": "Cu 42%, Ti 38%, S 20%"}, {"frequency_cm-1": 126, "symmetry": "T2u", "allowed_in": "neither Raman nor infrared", "gruneisen_parameter": 0.2, "slope_cm-1_per_GPa": 0.3, "kinetic_energy_and_motion": "Ti 63%, S 37%"}, {"frequency_cm-1": 133, "symmetry": "T2g", "allowed_in": "Raman", "gruneisen_parameter": 1.8, "slope_cm-1_per_GPa": 2.4, "kinetic_energy_and_motion": "Cu 91%"}, {"frequency_cm-1": 136, "symmetry": "Eu", "allowed_in": "neither Raman nor infrared", "gruneisen_parameter": 1.8, "slope_cm-1_per_GPa": 2.4, "kinetic_energy_and_motion": "Ti 89%"}, {"frequency_cm-1": 212, "symmetry": "T1u", "allowed_in": "infrared", "gruneisen_parameter": 2.29, "slope_cm-1_per_GPa": 4.8, "kinetic_energy_and_motion": "Ti 50%, S 29%, Cu 21%"}, {"frequency_cm-1": 232, "symmetry": "T1g", "allowed_in": "neither Raman nor infrared", "gruneisen_parameter": 1.22, "slope_cm-1_per_GPa": 2.8, "kinetic_energy_and_motion": "S 100%"}, {"frequency_cm-1": 239, "symmetry": "Eg", "allowed_in": "Raman", "gruneisen_parameter": 1.1, "slope_cm-1_per_GPa": 2.6, "kinetic_energy_and_motion": "S 100%"}, {"frequency_cm-1": 243, "symmetry": "A2u", "allowed_in": "neither Raman nor infrared", "gruneisen_parameter": 0.81, "slope_cm-1_per_GPa": 2.0, "kinetic_energy_and_motion": "Ti 85%"}, {"frequency_cm-1": 245, "symmetry": "T2u", "allowed_in": "neither Raman nor infrared", "gruneisen_parameter": 2.02, "slope_cm-1_per_GPa": 4.9, "kinetic_energy_and_motion": "S 63%, Ti 37%"}, {"frequency_cm-1": 253, "symmetry": "T1u", "allowed_in": "infrared", "gruneisen_parameter": 1.81, "slope_cm-1_per_GPa": 4.5, "kinetic_energy_and_motion": "S 45%, Ti 42%"}, {"frequency_cm-1": 281, "symmetry": "Eu", "allowed_in": "neither Raman nor infrared", "gruneisen_parameter": 1.58, "slope_cm-1_per_GPa": 4.4, "kinetic_energy_and_motion": "S 89%"}, {"frequency_cm-1": 289, "symmetry": "T2g", "allowed_in": "Raman", "gruneisen_parameter": 1.37, "slope_cm-1_per_GPa": 4.0, "kinetic_energy_and_motion": "S 97%"}, {"frequency_cm-1": 356, "symmetry": "T2g", "allowed_in": "Raman", "gruneisen_parameter": 1.99, "slope_cm-1_per_GPa": 7.1, "kinetic_energy_and_motion": "S 94%; stretches Cu–S"}, {"frequency_cm-1": 395, "symmetry": "T1u", "allowed_in": "infrared", "gruneisen_parameter": 1.8, "slope_cm-1_per_GPa": 7.1, "kinetic_energy_and_motion": "S 61%, Ti 37%; stretches Cu–S"}, {"frequency_cm-1": 402, "symmetry": "A1g", "allowed_in": "Raman", "gruneisen_parameter": 1.59, "slope_cm-1_per_GPa": 6.4, "kinetic_energy_and_motion": "S 100%; stretches Cu–S"}, {"frequency_cm-1": 404, "symmetry": "A2u", "allowed_in": "neither Raman nor infrared", "gruneisen_parameter": 1.77, "slope_cm-1_per_GPa": 7.1, "kinetic_energy_and_motion": "S 85%; stretches Cu–S"}], "bulk_modulus_GPa": 100}, "ground_state": {"method": "r²SCAN", "program": "dft", "energy_above_hull_meV_per_atom": 0, "magnetic_order": "ferromagnetic"}, "notes_on_the_results": {"notes": ["If it's really a metal, free electrons largely hide the infrared lines.", "A separate calculation of its harmonic spectrum, by frozen waves, found no imaginary mode at its own wavevectors.", "The remaining notes are on the crystal's structure and ground state.", "Only estimates put some other structures of this formula higher, so one may still be lower. They rest partly on a stored DFT result in the DFT code's r²SCAN+rVV10, shifted by a fit to the scale of the DFT code's r²SCAN, and partly on a structure that a learned potential relaxed, and DFT didn't.", "DFT often gives a metal weak moments that the real one lacks, so this one's may not be real."]}, "run_times": {"this_property": ["r²SCAN relaxation in a fixed cell, 3 runs (14 atoms, 7×7×7 k-mesh, spin-polarised): from 10 s (1 step) to 16 s (3 steps) on 16 vCPUs (AMD EPYC), summing to 41 s.", "r²SCAN finite-difference Γ-point phonons with their ground state, 3 runs (14 atoms, 7×7×7 k-mesh, spin-polarised): 3.2 to 3.4 min each on 16 vCPUs (AMD EPYC), summing to 9.9 min.", "Together these used 2.8 vCPU-hours."]}}